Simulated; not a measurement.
{"formula": "HgCdTe2", "space_group": "P-4m2", "property": "vacancy", "of": {"defect": "Cd vacancy", "charge": 0}, "method": {"name": "r²SCAN+rVV10 supercell, relaxed in a fixed cell", "program": "dft", "known_error": "In 25 pure metals the vacancy's energy was 0.3 eV from the measured one on average and up to 1.1 eV off, and five vacancies other than O's in compounds with a gap were 0.2 to 1.1 eV too low; no alloy or metallic compound was checked, and of magnetic compounds only two oxides, whose O vacancies were 0.3 and 0.9 eV too high."}, "notes": ["It is in a supercell of 64 atoms that repeats every 13.1 Å.", "In the compound the chemical potential of Cd is at most its element's, and wherever it is lower, the vacancy costs less by as much.", "A hybrid might put the form with bonded anions lowest, since a functional without exact exchange favours holes that are spread out. HSE with 34.5% exact exchange and spin–orbit coupling puts the Te–Te pair of CdTe's Cd vacancy 0.52 eV under the tetrahedral form (Kavanagh et al., arXiv:2103.00984).", "This functional tends to spread holes that may really be localised, with a distortion and a deep level, and no starting structure was made to localise a single one.", "Only the neutral defect was calculated, though in a crystal with a gap a charged one may cost less.", "The values leave out spin–orbit coupling.", "The remaining notes are on the crystal's structure and ground state.", "The ground state's two gaps alone don't show whether spin–orbit coupling has inverted the bands.", "With spin–orbit coupling a gap in r²SCAN+rVV10 is usually too narrow, unless the bands are inverted, so it needn't be nearer the real one than the gap without."], "caution": "Some of these results are doubtful; see the notes after them.", "structure": {"cell": {"a": 4.615, "c": 6.511}, "sites": [["Hg", "1a", 0, 0, 0], ["Cd", "1c", 0.5, 0.5, 0.5], ["Te", "2g", 0, 0.5, 0.2511]], "relaxed_in": "r²SCAN+rVV10", "starting_structure": "an ordered model of a disordered alloy, made by putting other elements into a structure from the Materials Project or the Crystallography Open Database and relaxing it with the learned potential PET-OMat"}, "values": {"formation_energy_with_its_atom_put_in_its_element_eV": 2.09, "the_same_with_no_atom_moved_eV": 2.77, "element_as": "hcp Cd (space group P6_3/mmc)", "change_of_net_moment_muB": 0.0}, "ground_state": {"method": "r²SCAN+rVV10", "program": "dft", "energy_above_hull_meV_per_atom": 5, "magnetic_order": "none"}, "notes_on_the_results": {"notes": ["Relaxing moves the nearest atoms: 4 Te by 0.34 Å inwards.", "The crystal's gap in r²SCAN+rVV10 is 0.30 eV, and the vacancy leaves 2.0 holes in the valence band or near it. Electrons or holes crowd the band of so small a cell, and an estimate of that, 0.18 eV, has been taken off the energy. Even so, the vacancy's energy can lie 0.5 eV from a lone one's.", "A learned potential (PET-OMat) gave DFT its first guess, and found no other low minimum by pushing the atoms around this vacancy. From the undistorted crystal, DFT reached the same energy. Two further starting structures for DFT had a new bond between two of the vacancy's anions. Those gave no clearly lower form. Also relaxed: the same site from a starting structure with bonded anions, 0.23 eV higher (its largest move is Te's 0.90 Å and its shortest new contact is Te–Te at 2.81 Å); the same site from a starting structure with bonded anions, 0.56 eV higher (its largest move is Te's 0.90 Å and its shortest new contact is Te–Te at 2.82 Å).", "The remaining notes are on the crystal's structure and ground state.", "In r²SCAN+rVV10, a gap as narrow as this crystal's is often half the real one, or less."]}, "run_times": {"this_property": ["The learned potential PET-OMat, relaxations of a supercell with a vacancy (63 atoms, 1 defect position): 30 s on 16 vCPUs (AMD EPYC).", "r²SCAN+rVV10 relaxation in a fixed cell, 4 runs (9 k-points): from 76 s (64 atoms, 5 steps) to 2.8 min (63 atoms, 8 steps) on 16 vCPUs (AMD EPYC), summing to 7.2 min.", "r²SCAN+rVV10 relaxation in a fixed cell (63 atoms, 9 k-points, 7 steps): 7 s on one H100 GPU.", "r²SCAN+rVV10 single point, 10 runs (63 atoms): from 47 s (9 k-points) to 2.3 min (9 k-points, spin-polarised) on 16 vCPUs, summing to 17 min.", "r²SCAN+rVV10 single point, 2 runs: 14 s (4 atoms, 144 k-points) and 3.0 min (63 atoms, 16 k-points) on 4 vCPUs.", "Together these used 6.7 vCPU-hours and 7 s of an H100.", "Its runs, timed or not, include those on the perfect crystal, but not any shared ones behind its element's energy."]}}